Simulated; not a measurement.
{"formula": "MgMn2Pt9", "space_group": "P4/mmm", "property": "altermagnetism and spin splitting", "method": {"name": "r²SCAN", "program": "dft", "known_error": "Its classing of a given order agreed with a second analysis for all 137 antiferromagnets in our tests, so it is as sure as the calculated order and structure."}, "notes": ["These values belong to the calculated collinear order, which may well not be the real one, and another order would have others.", "The values leave out spin–orbit coupling.", "The remaining notes are on the crystal's structure and ground state.", "r²SCAN can give a metal moments that are too large, or that the real one lacks, and can choose the wrong order."], "caution": "The crystal's structure or ground state is in some doubt; see the notes after the results.", "structure": {"cell": {"a": 3.916, "c": 11.744}, "sites": [["Mg", "1a", 0, 0, 0], ["Mn", "2g", 0, 0, 0.3339], ["Pt", "1c", 0.5, 0.5, 0], ["Pt", "2e", 0, 0.5, 0.5], ["Pt", "2h", 0.5, 0.5, 0.3337], ["Pt", "4i", 0, 0.5, 0.1684]], "relaxed_in": "r²SCAN", "starting_structure": "a calculated one from the Alexandria database"}, "values": {"is_altermagnet": false, "largest_spin_moment_within_a_sphere_μB": 4.05}, "ground_state": {"method": "r²SCAN", "program": "dft", "energy_above_hull_meV_per_atom": 0, "magnetic_order": "antiferromagnetic", "kind_of_order_is_decided_in_this_method": false}, "notes_on_the_results": {"notes": ["In the calculated order, spins are parallel out to 6.77 Å, and opposed in 1/5 of the Mn–Mn pairs at 7.83 Å and in 1/4 at 8.76 Å. The real crystal's pattern can be another.", "It isn't an altermagnet, since a translation takes one spin's atoms to the other's, which makes the two spins' bands the same at every k-point. None of the orders that were searched is one.", "The remaining notes are on the crystal's structure and ground state.", "The magnetic order is undecided, since the lowest states are too close to rank with confidence."]}}